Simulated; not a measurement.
{"material": "amorphous SiO₂/largely crystalline HfO₂ with an oxide layer of 75% B and 25% Nb", "family": "dipole layers between amorphous silica and largely crystalline hafnia", "design": {"dopant": "Nb", "codopant": "B", "share": 75}, "added_cations_1e14_per_cm2": {"B": 5.44, "Nb": 1.81}, "method": "Learned potentials made this structure. NEP89 quenched the two films, and PET-MAD relaxed them, and then, with every mass set to 25 u, melted the middle of the stack at 5000 K, held it at 3200 K for 4.5 ps, cooled it to 1400 K in 9 ps and then to 100 K, and relaxed it. r²SCAN at 500 eV (PAW, Γ point, dipole correction) then relaxed it for up to 12 steps, towards 0.12 eV/Å. Atoms tagged 0 stayed where the potentials put them, and those tagged 2 moved as one body. The undoped stacks' and crystalline oxides' values were calculated beforehand in the DFT code, with the same PAW files. A threshold shift is the vacuum step of a blank, which is the same stack with a layer of HfO₂, less this stack's.", "check_against_measurements": "This method missed its check: for six elements, differences between mean shifts were 0.32 V off, where 0.25 was allowed and predicting no change gives 0.44. That supports a large change's direction, and not its size. The other quantities are unchecked. No measured shift was compared for B. No measured shift was compared for Nb.", "limits": "There is no silicon channel, gate metal or fixed charge, and the layer was put at the interface by hand. The potentials have no explicit long-range electrostatics. PET-MAD's energies favour large dipoles more than r²SCAN's do, so it probably exaggerates differences between layers. The slab's free faces can set its gap. The melt's height is fixed by an assumed volume for each oxide, which the added thickness mostly repeats.", "note": "This is one small glass. Its step scatters from glass to glass by 0.6 to 1.2 V, depending on the layer, so only the mean of many is a prediction. A state's shares are as the DFT code divides it among the atoms, and another division would give other shares.", "zero_of_the_shifts": "The blank only adds HfO₂ to HfO₂, which should shift nothing, yet its vacuum step lies 0.26 ± 0.05 V from that of the stack with no layer, for an unknown cause. So the zero of these shifts is unsure by about that much, and those from the blank were mostly more negative than the measured ones. This layer's mean shift is negative from the blank and positive from the stack with no layer, so the calculation doesn't show which way it moves a threshold.", "threshold_shift_of_all_cells_V": {"mean": -0.099, "standard_error": 0.079, "cells": 126, "mean_from_the_stack_with_no_layer": 0.168}, "r2SCAN": {"vacuum_step_hafnia_less_silica_eV": -1.277, "slab_gap_eV": 3.812, "highest_filled_state_shares": {"O": 0.94, "Si": 0.0, "Hf": 0.03, "Nb": 0.0, "B": 0.02}, "lowest_empty_state_shares": {"O": 0.33, "Si": 0.02, "Hf": 0.02, "Nb": 0.61, "B": 0.03}, "threshold_shift_V": 0.27, "largest_force_left_eV_per_angstrom": 0.189, "dopants": {"B": {"effective_coordination_number": 3.27, "oxygen_bond_angstrom": 1.405, "share_of_its_oxygens_on_Si": 0.11, "share_of_its_oxygens_on_Hf": 0.72}, "Nb": {"effective_coordination_number": 4.34, "oxygen_bond_angstrom": 1.88, "share_of_its_oxygens_on_Si": 0.33, "share_of_its_oxygens_on_Hf": 0.44}}, "Si_O_Si_bridges": 45, "oxygens_on_one_Si": 6, "O_O_bonds": 0}, "structure_from_the_learned_potentials": {"cell_angstrom": [10.5, 10.5, 29.0], "elements": "O Si O Si O O O O O O Si O Si O O O O Si O Si O O O Si O O Si O O O O Si Si Si O O Si O Si O O O O O O O Si Si Si O Si O Si Si O Si O O O O Si O Si Si O O O O O O Si O O Hf O O Hf Hf Hf Hf O Hf O O Hf O Hf Hf Hf Hf O Hf O O O Hf O O Hf Hf O O O O O O O O O O O Hf Hf O O O O O Hf O Hf Hf O Hf Hf O O O Hf O O O O O O O Hf O O O O O O O O O Nb O O O Nb B O O O O B B B B O B O O O O", "tags": "0111001110100100101001000110011000001110001100011101000001111011111110112112122221121222211112211221122221221212112122212112111222211211111212111111111111111111111111", "positions_angstrom": [[3.092, 1.121, 7.634], [10.201, 8.731, 11.492], [5.443, 5.948, 9.709], [4.878, 8.977, 11.696], [2.183, 6.984, 5.843], [3.866, 6.94, 7.884], [1.927, 2.154, 9.693], [9.944, 8.23, 9.96], [2.669, 0.503, 11.662], [9.058, 6.115, 8.552], [2.31, 9.577, 10.903], [5.565, 9.463, 7.476], [1.804, 0.98, 8.6], [10.244, 5.782, 10.614], [3.583, 2.873, 5.82], [0.832, 9.074, 6.482], [9.64, 1.66, 10.036], [8.568, 6.41, 7.042], [1.85, 10.05, 9.422], [7.041, 9.083, 8.038], [3.903, 4.361, 8.117], [0.241, 6.209, 14.506], [1.005, 6.893, 8.155], [4.42, 4.039, 6.603], [9.868, 6.897, 6.153], [5.873, 7.724, 11.695], [6.816, 0.053, 10.568], [9.535, 0.22, 5.474], [8.294, 2.97, 8.103], [0.784, 2.204, 12.039], [3.555, 8.553, 10.896], [8.001, 0.454, 6.006], [0.483, 0.132, 6.208], [3.167, 1.306, 6.029], [6.786, 10.088, 5.268], [8.024, 4.979, 6.419], [3.213, 4.887, 11.726], [7.513, 5.812, 11.57], [8.97, 5.037, 11.376], [7.524, 7.674, 7.284], [7.779, 2.079, 5.828], [0.487, 0.898, 7.655], [7.194, 9.252, 9.634], [9.792, 4.627, 12.72], [7.997, 10.326, 7.536], [5.934, 3.531, 6.81], [3.774, 6.914, 6.239], [8.318, 2.49, 9.621], [2.217, 2.036, 11.288], [1.294, 8.594, 11.709], [7.532, 3.424, 6.752], [4.746, 5.359, 12.115], [3.947, 5.738, 8.99], [5.308, 9.598, 5.879], [4.627, 8.132, 5.528], [0.841, 7.464, 6.631], [4.285, 0.281, 5.462], [7.049, 1.509, 9.912], [5.265, 10.332, 10.89], [10.072, 10.313, 11.688], [9.949, 1.412, 11.611], [4.343, 5.45, 5.775], [10.302, 6.77, 9.323], [5.931, 6.154, 11.266], [8.388, 3.773, 10.569], [7.232, 6.942, 17.938], [3.206, 3.234, 11.713], [2.919, 5.523, 10.228], [7.459, 10.367, 12.036], [1.712, 0.873, 5.397], [0.678, 4.9, 13.587], [2.331, 9.642, 15.115], [3.681, 3.169, 21.725], [3.767, 3.305, 19.495], [2.647, 4.895, 20.135], [8.882, 8.415, 23.679], [1.176, 0.976, 18.443], [10.178, 3.164, 23.308], [2.267, 8.417, 22.207], [4.93, 3.165, 23.309], [6.402, 10.165, 21.917], [6.543, 8.751, 17.62], [5.304, 9.38, 16.134], [8.931, 6.664, 21.722], [8.884, 10.278, 19.623], [8.881, 1.417, 23.679], [10.178, 6.664, 23.307], [10.18, 10.164, 23.308], [7.515, 1.415, 22.204], [4.867, 4.919, 16.698], [2.564, 8.316, 20.1], [1.231, 8.295, 18.464], [2.759, 10.083, 18.223], [8.93, 10.163, 21.722], [3.632, 8.418, 23.683], [2.674, 2.883, 15.581], [3.946, 4.293, 15.127], [3.632, 4.921, 23.684], [2.266, 4.918, 22.208], [3.867, 6.574, 19.666], [0.26, 9.74, 19.452], [0.823, 4.915, 23.73], [3.632, 1.418, 23.682], [8.882, 4.916, 23.68], [1.153, 6.667, 21.919], [1.46, 2.076, 16.93], [8.932, 3.165, 21.721], [6.075, 8.414, 23.728], [8.689, 3.746, 15.282], [6.404, 3.164, 21.919], [9.851, 1.595, 19.24], [4.93, 10.164, 23.309], [9.182, 10.217, 15.884], [7.811, 8.511, 20.059], [6.074, 1.414, 23.73], [0.067, 8.899, 14.859], [1.153, 3.165, 21.92], [1.153, 10.167, 21.919], [7.516, 4.915, 22.204], [7.45, 1.25, 20.114], [2.265, 1.416, 22.208], [8.465, 6.69, 19.431], [8.275, 9.876, 17.712], [7.515, 8.415, 22.204], [4.13, 10.068, 19.601], [8.044, 5.904, 14.544], [8.199, 8.346, 15.666], [3.681, 10.166, 21.724], [4.929, 6.664, 23.308], [6.402, 6.664, 21.917], [3.682, 6.668, 21.724], [7.871, 4.86, 20.04], [8.098, 0.145, 14.274], [0.824, 8.415, 23.732], [4.949, 1.605, 19.84], [2.378, 1.689, 19.914], [8.34, 3.044, 19.249], [4.993, 8.24, 19.05], [10.239, 7.061, 18.751], [0.824, 1.414, 23.732], [5.932, 0.015, 18.619], [6.074, 4.914, 23.73], [4.934, 5.06, 18.904], [0.584, 9.78, 16.904], [1.189, 3.693, 14.52], [4.015, 6.757, 16.237], [4.099, 10.064, 14.906], [9.128, 3.671, 17.587], [9.279, 7.93, 12.574], [6.644, 2.46, 18.34], [9.22, 7.356, 14.397], [8.076, 0.599, 13.028], [4.618, 9.396, 13.247], [1.969, 5.344, 12.654], [8.756, 1.753, 12.645], [1.713, 7.784, 16.397], [1.198, 9.038, 15.742], [2.84, 7.04, 16.78], [6.186, 1.376, 19.121], [7.79, 4.768, 15.314], [2.585, 6.64, 18.094], [9.048, 2.994, 16.385], [6.666, 4.718, 16.052], [9.277, 1.66, 16.297], [3.663, 3.354, 17.478], [3.904, 1.381, 14.932]]}, "structure_after_r2SCAN": {"cell_angstrom": [10.5, 10.5, 29.0], "elements": "O Si O Si O O O O O O Si O Si O O O O Si O Si O O O Si O O Si O O O O Si Si Si O O Si O Si O O O O O O O Si Si Si O Si O Si Si O Si O O O O Si O Si Si O O O O O O Si O O Hf O O Hf Hf Hf Hf O Hf O O Hf O Hf Hf Hf Hf O Hf O O O Hf O O Hf Hf O O O O O O O O O O O Hf Hf O O O O O Hf O Hf Hf O Hf Hf O O O Hf O O O O O O O Hf O O O O O O O O O Nb O O O Nb B O O O O B B B B O B O O O O", "tags": "0111001110100100101001000110011000001110001100011101000001111011111110112112122221121222211112211221122221221212112122212112111222211211111212111111111111111111111111", "positions_angstrom": [[3.092, 1.121, 7.634], [10.199, 8.733, 11.465], [5.433, 5.978, 9.716], [4.845, 8.997, 11.738], [2.183, 6.984, 5.843], [3.866, 6.94, 7.884], [1.915, 2.16, 9.685], [9.95, 8.252, 9.923], [2.648, 0.516, 11.658], [9.058, 6.115, 8.552], [2.306, 9.584, 10.892], [5.565, 9.463, 7.476], [1.804, 0.98, 8.6], [10.25, 5.796, 10.603], [3.583, 2.873, 5.82], [0.832, 9.074, 6.482], [9.632, 1.639, 10.03], [8.568, 6.41, 7.042], [1.851, 10.051, 9.412], [7.041, 9.083, 8.038], [3.903, 4.361, 8.117], [0.293, 6.318, 14.49], [1.005, 6.893, 8.155], [4.42, 4.039, 6.603], [9.868, 6.897, 6.153], [5.843, 7.74, 11.755], [6.821, 0.051, 10.591], [9.535, 0.22, 5.474], [8.294, 2.97, 8.103], [0.765, 2.222, 12.027], [3.564, 8.577, 10.866], [8.001, 0.454, 6.006], [0.483, 0.132, 6.208], [3.167, 1.306, 6.029], [6.786, 10.088, 5.268], [8.024, 4.979, 6.419], [3.204, 4.902, 11.713], [7.496, 5.818, 11.548], [8.97, 5.065, 11.369], [7.524, 7.674, 7.284], [7.779, 2.079, 5.828], [0.487, 0.898, 7.655], [7.18, 9.258, 9.639], [9.788, 4.708, 12.73], [7.997, 10.326, 7.536], [5.934, 3.531, 6.81], [3.774, 6.914, 6.239], [8.323, 2.492, 9.625], [2.197, 2.053, 11.282], [1.293, 8.587, 11.687], [7.532, 3.424, 6.752], [4.736, 5.36, 12.107], [3.947, 5.738, 8.99], [5.308, 9.598, 5.879], [4.627, 8.132, 5.528], [0.841, 7.464, 6.631], [4.285, 0.281, 5.462], [7.053, 1.513, 9.937], [5.277, 10.35, 10.948], [10.08, 10.311, 11.694], [9.944, 1.405, 11.608], [4.343, 5.45, 5.775], [10.303, 6.78, 9.314], [5.915, 6.177, 11.277], [8.426, 3.776, 10.574], [6.491, 7.102, 17.917], [3.188, 3.251, 11.705], [2.909, 5.528, 10.214], [7.482, 10.384, 12.063], [1.712, 0.873, 5.397], [0.683, 4.994, 13.578], [2.034, 9.996, 15.034], [3.033, 3.402, 21.664], [3.097, 3.553, 19.44], [1.982, 5.132, 20.074], [8.234, 8.648, 23.618], [0.539, 1.218, 18.205], [9.531, 3.397, 23.247], [1.619, 8.65, 22.146], [4.283, 3.398, 23.248], [5.754, 10.398, 21.856], [5.804, 8.977, 17.806], [4.89, 9.653, 16.128], [8.283, 6.897, 21.661], [8.312, 10.49, 19.547], [8.234, 1.65, 23.618], [9.53, 6.897, 23.246], [9.532, 10.397, 23.247], [6.868, 1.648, 22.143], [4.805, 5.214, 16.902], [1.818, 8.467, 20.052], [0.686, 8.482, 18.358], [2.169, 10.322, 18.183], [8.283, 10.397, 21.661], [2.985, 8.651, 23.622], [2.65, 3.176, 15.671], [3.769, 4.738, 15.315], [2.984, 5.154, 23.622], [1.618, 5.151, 22.147], [3.251, 6.838, 19.649], [-0.36, 9.931, 19.26], [0.175, 5.148, 23.669], [2.984, 1.651, 23.621], [8.234, 5.149, 23.619], [0.506, 6.9, 21.858], [1.375, 2.547, 17.117], [8.284, 3.398, 21.66], [5.427, 8.647, 23.666], [8.429, 3.57, 15.388], [5.756, 3.397, 21.858], [9.343, 1.779, 19.371], [4.282, 10.397, 23.248], [8.796, 10.187, 15.879], [7.158, 8.736, 19.961], [5.426, 1.648, 23.669], [-0.15, 9.019, 14.743], [0.505, 3.398, 21.859], [0.505, 10.4, 21.858], [6.869, 5.148, 22.143], [6.876, 1.487, 20.062], [1.618, 1.649, 22.147], [7.871, 6.926, 19.34], [7.67, 9.97, 17.622], [6.868, 8.648, 22.143], [3.47, 10.569, 19.582], [8.098, 5.789, 14.579], [8.108, 8.293, 15.505], [3.033, 10.399, 21.663], [4.282, 6.897, 23.247], [5.754, 6.897, 21.856], [3.034, 6.901, 21.662], [7.329, 5.111, 19.972], [7.828, 0.413, 14.339], [0.176, 8.648, 23.67], [4.436, 2.005, 19.799], [1.85, 1.768, 19.87], [7.884, 3.268, 19.295], [4.317, 8.606, 19.202], [9.605, 7.296, 18.565], [0.176, 1.647, 23.671], [5.313, 0.358, 18.579], [5.426, 5.147, 23.669], [4.402, 5.316, 19.096], [0.215, 9.987, 16.772], [1.143, 3.78, 14.516], [3.852, 7.099, 16.602], [3.824, 10.321, 14.797], [8.858, 3.769, 17.68], [9.252, 7.896, 12.488], [6.235, 2.731, 18.278], [9.168, 7.316, 14.312], [7.993, 0.706, 13.04], [4.465, 9.446, 13.258], [1.972, 5.388, 12.633], [8.76, 1.783, 12.641], [1.52, 8.087, 16.325], [0.946, 9.271, 15.623], [2.55, 7.3, 16.856], [5.667, 1.705, 19.072], [7.67, 4.724, 15.372], [2.015, 6.786, 18.042], [8.864, 2.976, 16.547], [6.538, 4.846, 16.08], [9.279, 1.651, 16.611], [3.634, 3.581, 17.495], [3.771, 1.654, 14.871]]}, "run_times": ["melt and quench of 2 cells with the learned potential PET-MAD, 64 runs (166 atoms): 2,622 to 7,358 s each on 4 vCPUs (AMD EPYC, Intel Xeon).", "r²SCAN relaxation, 128 runs (166 atoms): 108 to 1,376 s each on 16 vCPUs (AMD EPYC, Intel Xeon).", "HSE06 single point, 4 runs (166 atoms): 600 to 848 s each on 16 vCPUs (AMD EPYC, Intel Xeon)."]}